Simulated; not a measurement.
{"formula": "SnI2", "space_group": "C2/m", "property": "phonon spectrum", "method": {"name": "harmonic phonons by finite displacements in r²SCAN+rVV10", "program": "The DFT code for the forces and phonopy 4.13 for the interpolation, with our own scripts for the force constants and sums", "known_error": "In our tests of r²SCAN on insulators without moments, the highest optical frequency at Γ, without any longitudinal shift, was typically 1.3% from the measured one (91 crystals) and the entropy at 298 K 1.2% (62), with nine in ten within about 6 and 4%, but one soft polar mode was 30% too low."}, "notes": ["The force constants are from frozen waves at 6 distinct wavevectors, on a superlattice that is at least 8 Å across.", "The LO–TO splitting is from Born charges and ε∞ found by perturbation theory with r²SCAN.", "The optical frequencies at Γ are without the shift of the longitudinal modes.", "The sums over the modes are given whether or not the crystal survives to each temperature, and leave out anharmonicity and thermal expansion.", "An instability between the calculated wavevectors could be missed, as could a weak one to a uniform strain.", "The Debye temperature is that of a Debye spectrum with the same mean frequency, and can lie far from the usual one, which rests on the sound waves.", "The dispersion's lines are in the reciprocal axes of the conventional cell, and run from Γ up to the wave that doubles the primitive cell. A point with * is interpolated, which is least sure for the lowest branches, and can make a real mode imaginary. At ζ = 0 the longitudinal modes have their shift for that direction. On a superlattice under 10 Å across, a low mode with * can be off by half or more, as one was in our test of HfVGe. Here the interpolation may well make the lowest modes too soft.", "Wavevectors q are in the reciprocal axes of the conventional cell.", "The values leave out spin–orbit coupling.", "The remaining notes are on the crystal's structure and ground state.", "The gap of a halide in r²SCAN+rVV10 is typically 25 to 35% too narrow, by our tests.", "With spin–orbit coupling a gap in r²SCAN+rVV10 is usually too narrow, so it needn't be nearer the real one than the gap without."], "caution": "Some of these results are doubtful; see the notes after them.", "structure": {"cell": {"a": 14.224, "b": 4.447, "c": 10.924, "beta": 92.15}, "sites": [["Sn", "2a", 0, 0, 0], ["Sn", "4i", 0.267, 0, 0.308], ["I", "4i", 0.0787, 0, 0.7308], ["I", "4i", 0.3528, 0, 0.9224], ["I", "4i", 0.3604, 0, 0.5609]], "relaxed_in": "r²SCAN+rVV10", "starting_structure": "a calculated one from the Materials Project"}, "values": {"has_imaginary_modes": false, "highest_frequency_cm-1": 145, "optical_frequencies_at_gamma_cm-1": [18, 23, 28, 31, 41, 48, 54, 56, 56, 63, 69, 69, 78, 78, 81, 84, 85, 89, 94, 103, 110, 122, 125, 135], "highest_longitudinal_frequency_at_gamma_cm-1": 142, "frequencies_at_zone_boundary_cm-1": {"q = (0, 0, 1/2)": [11, 16, 17, 21, 24, 30, 32, 37, 46, 52, 56, 58, 64, 64, 74, 78, 78, 85, 89, 92, 95, 100, 110, 119, 124, 132, 138], "q = (1, 0, 1/2)": [17, 18, 24, 28, 32, 33, 40, 41, 44, 45, 54, 65, 66, 66, 70, 75, 76, 79, 81, 82, 89, 94, 109, 117, 125, 129, 145], "q = (1, 0, 0)": [18, 21, 27, 29, 33, 36, 38, 41, 46, 50, 55, 59, 62, 65, 71, 74, 76, 79, 84, 86, 96, 97, 110, 114, 123, 138, 141], "q = (1/2, 1/2, 1/2)": [29, 32, 36, 38, 39, 40, 46, 47, 49, 50, 55, 60, 62, 62, 73, 80, 81, 82, 83, 84, 88, 96, 103, 106, 115, 123, 127], "q = (1/2, 1/2, 0)": [32, 35, 35, 40, 41, 43, 45, 48, 50, 51, 52, 56, 57, 65, 74, 75, 82, 82, 82, 86, 87, 94, 104, 105, 117, 121, 125]}, "dispersion_cm-1": {"(ζ, 0, 0)": {"ζ = 0": [0, 0, 0, 18, 23, 29, 31, 43, 48, 54, 56, 56, 63, 69, 78, 78, 81, 82, 84, 85, 89, 94, 110, 117, 125, 135, 141], "ζ = 1/2*": [14, 17, 21, 24, 27, 30, 34, 44, 48, 48, 56, 57, 65, 66, 70, 76, 77, 83, 85, 88, 94, 95, 108, 116, 124, 137, 141], "ζ = 1": [18, 21, 27, 29, 33, 36, 38, 41, 46, 50, 55, 59, 62, 65, 71, 74, 76, 79, 84, 86, 96, 97, 110, 114, 123, 138, 141]}, "(0, ζ, 0)": {"ζ = 0": [0, 0, 0, 23, 27, 28, 31, 41, 54, 54, 56, 63, 69, 69, 78, 78, 81, 84, 85, 89, 94, 103, 110, 122, 125, 133, 135], "ζ = 1/2*": [32, 33, 40, 40, 41, 43, 45, 48, 50, 50, 54, 54, 58, 63, 75, 80, 80, 81, 83, 86, 87, 95, 98, 111, 117, 123, 124], "ζ = 1": [18, 21, 27, 29, 33, 36, 38, 41, 46, 50, 55, 59, 62, 65, 71, 74, 76, 79, 84, 86, 96, 97, 110, 114, 123, 138, 141]}, "(0, 0, ζ)": {"ζ = 0": [0, 0, 0, 18, 23, 29, 31, 47, 48, 54, 56, 56, 63, 69, 78, 78, 81, 83, 85, 89, 94, 94, 110, 121, 125, 131, 139], "ζ = 1/4*": [8, 11, 16, 17, 23, 25, 36, 42, 47, 53, 56, 56, 64, 67, 75, 78, 78, 85, 89, 91, 94, 95, 111, 119, 125, 131, 138], "ζ = 1/2": [11, 16, 17, 21, 24, 30, 32, 37, 46, 52, 56, 58, 64, 64, 74, 78, 78, 85, 89, 92, 95, 100, 110, 119, 124, 132, 138]}}, "density_of_states": {"bin_width_cm-1": 10, "percent_of_modes": [0, 1, 5, 13, 10, 12, 9, 12, 12, 8, 4, 5, 6, 2, 0]}, "mean_frequency_cm-1": 70, "mean_frequency_by_element_cm-1": {"Sn": 70, "I": 70}, "debye_temperature_of_the_mean_frequency_K": 135, "widest_gap_cm-1": 0, "zero_point_energy_meV_per_atom": 13.1, "vibrational_free_energy_meV_per_atom": {"50 K": 10, "100 K": -1, "200 K": -40, "298 K": -91, "600 K": -293, "1000 K": -621}, "vibrational_entropy_J_per_K_mol_atoms": {"50 K": 14.4, "100 K": 28.6, "200 K": 45.0, "298 K": 54.8, "600 K": 72.2, "1000 K": 84.9}, "isochoric_heat_capacity_J_per_K_mol_atoms": {"50 K": 17.7, "100 K": 22.7, "200 K": 24.3, "298 K": 24.7, "600 K": 24.9, "1000 K": 24.9}, "isochoric_specific_heat_at_298_K_J_per_g_K": 0.199, "mean_on_site_force_constant_N_per_m": {"Sn": 44, "I": 42}, "rms_displacement_along_one_axis_at_298_K_Å": null, "rms_displacement_along_one_axis_at_0_K_Å": null, "rms_displacement_by_axis_at_298_K_Å": null}, "measured": ["Measured: heat capacity 78.5 J/(mol K) (298.15 K).", "Measured: heat capacity 26.2 J/(K·mol of atoms) (298.15 K).", "Measured: heat capacity 78.5 J/(mol K) (298 K).", "Measured: standard entropy 168.5 J/(mol K) (298.15 K).", "Measured: standard entropy 167.8 J/(mol K) (298 K).", "Measured: standard entropy 168.5 J/(mol K), or 56.17 J/(K·mol of atoms) (298.15 K)."], "ground_state": {"method": "r²SCAN+rVV10", "program": "dft", "energy_above_hull_meV_per_atom": 0, "magnetic_order": "none"}, "notes_on_the_results": {"notes": ["No mode is imaginary at the wavevectors that were calculated. Between them the interpolation dips to 15i cm⁻¹ in a few modes, which is probably its own error. Calculated directly at q = (1/2, 0, −1/2), where it gave 15i, the lowest mode is 15 cm⁻¹.", "The zone's boundary is listed only where a wave doubles the cell. The softest mode there has 54% of its kinetic energy on Sn and 46% on I, and moves the atoms mostly along b. Sn moves furthest.", "The spectrum has no gap wider than 6 cm⁻¹.", "The displacements are unsettled and may be far off, and the sums at 50 to 200 K are less sure than the rest, since they rest on the longest waves, which the interpolation makes too soft."]}, "run_times": {"this_property": ["r²SCAN+rVV10 single point (9 atoms, 96 k-points): 32 s on 4 vCPUs (AMD EPYC).", "r²SCAN+rVV10 single point, 90 runs: from 12 s (9 atoms, 96 k-points) to 57 s (36 atoms, 24 k-points) on 16 vCPUs (AMD EPYC), summing to 38 min.", "r²SCAN DFPT permittivity and Born charges with their ground state (9 atoms, 48 k-points, further k-points of its own for the field's response): 21 s on 16 vCPUs (AMD EPYC).", "phonopy, phonon spectrum and thermal properties from given force constants (9 atoms): 3 s on 4 vCPUs (AMD EPYC).", "phonopy, phonon density of states from given force constants (9 atoms): 3 s on 4 vCPUs (AMD EPYC).", "phonopy, phonon dispersion from given force constants (9 atoms): 2 s on 4 vCPUs (AMD EPYC).", "Together these used 10 vCPU-hours."]}}